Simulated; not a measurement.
{"formula": "CoAuZn6", "space_group": "P4/mmm", "property": "magnetic ground state among collinear orders", "method": {"name": "r²SCAN", "program": "dft", "known_error": "On metals of V to Ni other than oxides and halides in our tests, it told rightly whether a magnet has a net moment or is an antiferromagnet in 82 of 96, made strong magnets' net moments 14% too large on average, and gave moments to 13 of 22 that have no magnetic order. Its competing phases and elements may have used any of our builds. Put on one zero, their energies agreed within 0.13 meV per atom in nine of ten, but about one magnetic run in fifty ended in another state."}, "notes": ["The moments are spins alone, and a site's is that within a sphere whose radius is about 0.4 of its atom's shortest bond.", "The values with spin–orbit coupling rest on a further run, with no atom moved and the spins started along c. All the others leave it out.", "r²SCAN puts the magnetic metals Cr, Fe and Co too low in energy beside many of their compounds, so one that has been made can seem unstable, most of all where that element is among its competing phases.", "Plain r²SCAN's moments in the antiferromagnetic metals that we tested were about right where the measured ones are large, but 1 to 2 μB too high where those are about 2 μB or less. Plain r²SCAN also gives moments, small or large, to many metals that have no magnetic order."], "caution": "Some of these results are doubtful; see the notes after them.", "structure": {"cell": {"a": 3.767, "c": 7.787}, "sites": [["Co", "1a", 0, 0, 0], ["Au", "1b", 0, 0, 0.5], ["Zn", "1c", 0.5, 0.5, 0], ["Zn", "1d", 0.5, 0.5, 0.5], ["Zn", "4i", 0, 0.5, 0.2368]], "relaxed_in": "r²SCAN", "starting_structure": "a calculated one from the Alexandria database"}, "values": {"magnetic_order": "antiferromagnetic", "kind_of_order_is_decided_in_this_method": false, "net_moment_μB_per_formula_unit": 0.0, "site_moments_μB": {"Co": [1.48, -1.48]}, "with_spin_orbit": {"sizes_of_spin_moments_μB": {"Co": 1.51}}, "without_it_on_the_same_k_points": {"sizes_of_spin_moments_μB": {"Co": 1.51}}, "list_of_orders": [{"order": "parallel spins", "energy_meV_per_magnetic_atom": 0}, {"order": "the ground state's order (spins opposed in none of the Co–Co pairs at 3.76 Å and all at 7.82 Å)", "energy_meV_per_magnetic_atom": 16.2}, {"order": "spins opposed in half of the Co–Co pairs at 3.76 Å and all at 7.82 Å", "energy_meV_per_magnetic_atom": 25}, {"order": "spins opposed in all of the Co–Co pairs at 3.76 Å and none at 7.82 Å (1.2 μB on Co)", "energy_meV_per_magnetic_atom": 71}]}, "ground_state": {"method": "r²SCAN", "program": "dft", "energy_above_hull_meV_per_atom": 65}, "notes_on_the_results": {"notes": ["By their coarse meshes of k-points, the list's energies can be several meV off.", "The magnetic order is undecided, since a start with parallel spins from this structure ends lower. The values are for the lowest order that the search found. Spins are parallel out to 7.53 Å, and opposed in all of the Co–Co pairs at 7.79 Å and in none at 8.42 Å. The spins form alternating (001) layers, 7.8 Å apart.", "This is the lowest state, but for one that is told of below, found from 13 collinear starts. The list's distances and energies, per Co, are from rougher runs with fewer k-points, on one structure close to the final one. With the two compared states relaxed and with the full k-points, this state lies 40 meV per Co below parallel spins. The list leaves out further states, from +75 up.", "A start with parallel spins that is relaxed from this order's structure ends 8.3 meV per Co below it, whether or not its spins stayed parallel, which leaves the order in doubt. So the larger difference holds a change of structure, and isn't only a coupling of the spins."]}}